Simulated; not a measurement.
{"material": "amorphous As₂₇Si₆Te₄₉S₁₈", "nominal_atomic_percent": {"As": 27.0, "S": 18.0, "Si": 6.0, "Te": 49.0}, "how_its_cells_were_made": "A learned potential (a NEP) cooled 6 melts of about 100 atoms (starting temperature 1200 K) at 0.7 K/ps, under 0.3 GPa, and another, PET-MAD, annealed them. VASP, in r²SCAN+rVV10 without spin, then relaxed each glass's atoms and volume at 0 K. The melts were cooled under a load, which was chosen to bring six trial glasses near their measured densities. So fast a quench leaves more disorder than a real glass has, and the composition may really crystallise or unmix.", "cell": "Number 1 of 6. One cell's values scatter about the glass's.", "atoms_in_the_cell": {"As": 26, "S": 18, "Si": 6, "Te": 48}, "structure": {"method": "A learned potential's quench, last relaxed in r²SCAN+rVV10 by our DFT code.", "cubic_cell_side_angstrom": 14.594, "positions_angstrom": {"As": [[9.64, 8.51, 11.36], [8.98, 5.54, 11.93], [11.72, 11.67, 5.92], [1.01, 11.7, 6.83], [6.15, 11.19, 11.63], [2.92, 0.05, 6.48], [4.48, 12.5, 13.01], [13.23, 6.03, 8.28], [13.74, 0.23, 6.3], [7.87, 12.76, 12.62], [9.47, 10.9, 8.45], [2.18, 0.94, 11.81], [12.49, 14.23, 1.63], [12.03, 7.68, 10.89], [13.23, 0.87, 12.21], [4.16, 7.85, 4.69], [5.95, 1.1, 10.61], [9.31, 4.51, 0.95], [5.55, 6.89, 10.71], [13.52, 8.11, 3.47], [13.31, 4.44, 2.57], [11.96, 6.52, 2.39], [8.1, 6.2, 14.17], [5.12, 2.83, 3.09], [6.89, 4.77, 10.83], [10.76, 5.49, 4.33]], "S": [[2.59, 9.73, 12.16], [6.1, 13.97, 13.58], [1.18, 13.72, 7.81], [0.72, 11.37, 10.09], [7.93, 11.33, 0.89], [1.16, 8.01, 9.3], [12.1, 12.71, 14.43], [3.84, 9.79, 8.87], [4.35, 11.09, 0.37], [11.38, 5.99, 9.53], [2.3, 7.98, 6.09], [6.55, 8.55, 1.72], [13.66, 10.05, 12.94], [0.99, 12.65, 13.45], [14.59, 10.98, 1.64], [6.46, 9.37, 12.93], [0.34, 0.37, 10.65], [9.72, 9.39, 3.31]], "Si": [[2.94, 7.97, 8.11], [8.56, 9.38, 1.6], [0.83, 10.97, 12.18], [6.23, 10.14, 0.32], [13.91, 11.63, 14.37], [2.09, 9.75, 10.08]], "Te": [[3.91, 14.06, 10.23], [5.87, 1.77, 8.05], [5.89, 0.1, 5.08], [12.17, 10.12, 2.32], [9.94, 8.09, 14.49], [1.6, 0.73, 4.39], [8.4, 8.54, 8.95], [7.42, 2.75, 0.47], [12.49, 8.08, 6.77], [8.93, 0.37, 0.48], [0.28, 0.69, 1.16], [1.23, 5.28, 2.13], [7.52, 10.81, 5.53], [8.04, 5.18, 8.48], [0.06, 2.62, 13.62], [5.47, 13.62, 2.61], [11.81, 13.5, 7.73], [12.42, 3.97, 6.72], [10.18, 11.14, 11.02], [11.41, 1.6, 0.27], [4.01, 6.44, 12.87], [14.54, 4.88, 4.81], [12.23, 1.51, 4.38], [12.57, 6.15, 12.99], [10.02, 12.7, 4.03], [9.55, 2.96, 12.24], [3.26, 3.31, 4.91], [5.2, 5.46, 5.09], [3.96, 1.14, 1.41], [9.67, 0.65, 4.94], [3.5, 11.67, 3.25], [3.63, 12.05, 5.98], [6.2, 8.44, 6.26], [0.73, 6.51, 12.92], [14.14, 2.23, 8.13], [2.83, 3.19, 10.5], [8.37, 5.35, 3.25], [11.76, 2.37, 10.54], [4.31, 5.93, 8.6], [4.94, 4.96, 1.49], [14.09, 12.21, 4.72], [7.35, 12.38, 7.84], [0.4, 4.45, 11.01], [8.5, 2.54, 7.87], [9.98, 7.29, 6.11], [4.11, 3.77, 13.63], [0.77, 7.97, 1.51], [8.13, 14.21, 10.44]]}}, "density": {"method": "The volume that VASP's r²SCAN+rVV10 gave after the learned potential's quench.", "known_error": "It was about 4% under the measured density in 32 chalcogenide glasses and films.", "g_per_cm3": 4.71}, "thermal_conductivity": {"method": "Calculated by the harmonic theory of Allen and Feldman, in r²SCAN+rVV10 without spin, by our plane-wave PAW DFT code. That relaxed the cell's atoms again at its volume, to 0.003 eV/Å, and found its force constants by perturbation theory, at 300 eV and Γ. They were interpolated to 4×4×4 wavevectors, with the long-ranged forces of the Born charges. A mode's diffusivity sums its couplings to the others by the heat flux, and we gave that sum's delta function a Gaussian's standard deviation of 0.38 meV, which is four spacings of the lower half of the modes. The modes have Bose–Einstein statistics, and the structure is frozen at every temperature. Anharmonicity, the long free paths of sound waves, any electrons' heat and a film's interfaces are left out.", "known_error": "It usually reads low, and it failed its check on changes. For about 35 chalcogenide glasses and films at room temperature, it gave a median of about 0.75 of the measured value, and 0.6 to 1.15 for eight in ten. Most bulk selenides read about 0.7, as did Ge₂Sb₂Te₅, the best-measured film, while one laboratory's films and two Te-rich glasses mostly read high. It followed the changes among bulk Ge–Ga–Se glasses, but among like tellurides it did worse than assuming none. Other temperatures are unchecked, and many such glasses soften or crystallise below 600 K.", "at_300_k_w_per_m_k": 0.13, "along_x_y_and_z_at_300_k_w_per_m_k": [0.128, 0.128, 0.135], "by_temperature_w_per_m_k": {"100 K": 0.12, "150 K": 0.126, "200 K": 0.128, "250 K": 0.13, "300 K": 0.13, "400 K": 0.131, "500 K": 0.131, "600 K": 0.131}}, "dielectric_response": {"method": "Perturbation theory in r²SCAN+rVV10 by our DFT code, on one shifted k-point, with the ions' part from the harmonic modes at Γ. One soft mode can dominate that part in a cell.", "known_error": "These weren't checked against measurements, and defect levels in a quenched cell's gap can inflate them. In 99 chalcogenide cells the electronic constant was a median 6% above that of a method in VASP, and the static one 9%. In this cell, the program warned that the k-points may be too few for this response.", "electronic_dielectric_constant": 12.8, "static_dielectric_constant": 22.5, "mean_born_charges_e": {"As": 1.34, "S": -1.82, "Si": 2.79, "Te": -0.39}}, "run_times": ["r²SCAN+rVV10 relaxation, perturbation theory with a field and Allen–Feldman sums in our DFT code (98 atoms): 911 s on 16 vCPUs (AMD EPYC)."]}